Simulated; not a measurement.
{"formula": "Sr2CuGa3", "space_group": "Fmmm", "property": "Bader charges", "method": {"name": "r²SCAN, with Bader's analysis of the density", "program": "our DFT code", "known_error": "In our tests on over 100 crystals, our DFT code's and VASP's mean charges of an element differed by 0.01 e in the median, and by about 0.3 e at most, in perchlorates, where our DFT code's match a calculation with all the electrons."}, "notes": ["A Bader charge is not an oxidation state: in a salt it's usually smaller, and in an alloy it also counts how the atoms share the space.", "Our own script averages the atoms' charges, and gives any maximum of the density on a bond between two like atoms of a non-metal or metalloid to those atoms.", "Electrons between the atoms, as in an electride, count as an atom's unless the density has a maximum there."], "caution": "The crystal's structure or ground state is in some doubt; see the notes after the results.", "structure": {"cell": {"a": 8.959, "b": 8.747, "c": 15.129}, "sites": [["Sr", "8f", 0.25, 0.25, 0.25], ["Sr", "8g", 0.2415, 0, 0], ["Cu", "8i", 0, 0, 0.1668], ["Ga", "8i", 0, 0, 0.331], ["Ga", "16m", 0, 0.2497, 0.0849]], "relaxed_in": "r²SCAN", "starting_structure": "a calculated one from the Alexandria database"}, "values": {"mean_charges_e": {"Sr": 1.37, "Cu": -0.62, "Ga": -0.71}, "mean_basin_volumes_Å3": {"Sr": 20.3, "Cu": 23.6, "Ga": 28.0}}, "ground_state": {"method": "r²SCAN", "program": "our DFT code", "energy_above_hull_meV_per_atom": 48, "magnetic_order": "antiferromagnetic"}, "notes_on_the_results": {"notes": ["The remaining notes are on the crystal's structure and ground state.", "Only some starts reach its moments, and DFT often gives such a metal moments that the real one lacks, so this one's may not be real."]}, "run_times": {"this_property": ["Our DFT code, r²SCAN single point with Bader charges (24 atoms, 144 k-points, spin-polarised): 2.5 min on 16 vCPUs (Intel Xeon)."]}}